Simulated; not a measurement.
{"formula": "Pd2RhSn", "space_group": "P4/mmm", "property": "relaxed structure and formation energy", "method": {"name": "r²SCAN", "program": "dft", "known_error": "On alloys and other crystals with few anions or none in our tests, it missed measured formation enthalpies by 0.05 eV per atom and volumes by 1.5% on average. Its competing phases and elements may have used any of our builds. Put on one zero, their energies agreed within 0.13 meV per atom in nine of ten, but about one magnetic run in fifty ended in another state."}, "notes": ["A learned potential took the relaxation's first steps, and DFT finished it. No distortion of lower symmetry was looked for, except any that an order of spins or orbitals brings, so the crystal may be unstable against one.", "The values with spin–orbit coupling rest on a further run, with no atom moved. All the others leave it out.", "The hull is built from a list of measured and predicted phases of these elements, in the same method. Most of those were relaxed by a learned potential and then loosely by DFT, which in a few left the potential's cell as it was.", "In our tests the cohesive energies of 22 transition metals missed by 0.4 eV per atom on average, and a compound carries its elements' errors in proportion.", "The states at the Fermi level are averaged over about 0.1 eV.", "The formation energy is relative to fcc Pd (ferromagnetic in r²SCAN, unlike the real metal; the moments lower that metal by about 10 meV per Pd atom), fcc Rh and grey Sn.", "Our list of phases has no other structure of this formula, so none was compared.", "r²SCAN puts grey tin, the reference for Sn, about 0.1 eV per atom too far below white tin, the metal (against the real difference in Mehl et al., arXiv:2010.07168). So a metal's formation energy can be about 0.1 eV too high for each Sn atom, as our fit to measured intermetallics also finds, with a wide scatter. That changes its energy above the hull only where elemental Sn is a competing phase.", "This is the lowest state found from seven collinear starts."], "structure": {"cell": {"a": 3.923, "c": 4.081}, "sites": [["Pd", "2e", 0, 0.5, 0.5], ["Rh", "1a", 0, 0, 0], ["Sn", "1c", 0.5, 0.5, 0]], "relaxed_in": "r²SCAN", "before_relaxation": {"source": "a calculated one from the Alexandria database", "space_group": "P4/mmm", "cell": {"a": 3.947, "c": 4.144}, "sites": [["Pd", "2e", 0, 0.5, 0.5], ["Rh", "1a", 0, 0, 0], ["Sn", "1c", 0.5, 0.5, 0]]}}, "values": {"formation_energy_eV_per_atom": -0.358, "energy_above_hull_meV_per_atom": 72, "cohesive_energy_eV_per_atom": 4.58, "band_gap_eV": 0.0, "states_at_fermi_level_per_eV_per_atom": 1.04, "unenhanced_sommerfeld_coefficient_mJ_per_K2_per_mol_of_atoms": 2.46, "density_g_per_cm3": 11.49, "volume_Å3_per_atom": 15.7, "magnetic_order": "none", "formation_energy_with_spin_orbit_eV_per_atom": -0.355, "band_gap_with_spin_orbit_eV": 0.0, "states_at_fermi_level_with_spin_orbit_per_eV_per_atom": 0.99, "dimensions_of_bonding": 3, "is_polar": false, "nearest_neighbours_Å": {"Pd–Pd": 2.77, "Rh–Sn": 2.77}, "neighbours": {"Pd": "4 Pd at 2.77 Å, 4 Rh at 2.83 Å and 4 Sn at 2.83 Å [cuboctahedron]", "Rh": "4 Sn at 2.77 Å and 8 Pd at 2.83 Å [cuboctahedron]", "Sn": "4 Rh at 2.77 Å and 8 Pd at 2.83 Å [cuboctahedron]"}, "shortest_distances_of_other_pairs_Å": {"Rh–Rh": 3.92, "Sn–Sn": 3.92}, "lowest_mixture_of_other_formulas": [{"formula": "Pd3Sn", "space_group": "Pm-3m", "share_of_atoms": 0.667, "formation_energy_eV_per_atom": -0.5, "structure_is_from": "the Materials Project"}, {"formula": "Rh3Sn", "space_group": "I4/mmm", "share_of_atoms": 0.333, "formation_energy_eV_per_atom": -0.289, "structure_is_from": "our own calculations"}], "energy_above_that_mixture_meV_per_atom": 72}, "run_times": {"relaxation_and_ground_state": ["The learned potential PET-MAD, first guess at the structure, which DFT may not use (4 atoms): 14 s on 4 vCPUs (AMD EPYC).", "r²SCAN single point, 18 runs: from 5 s (4 atoms, 490 k-points, light settings) to 26 s (8 atoms, 250 k-points, spin-polarised, light settings) on 4 vCPUs (AMD EPYC), summing to 3.2 min.", "r²SCAN single point, 2 runs (8 atoms, 1,584 k-points, spin-polarised): 14 to 19 s each on 16 vCPUs (AMD EPYC).", "r²SCAN relaxation, 2 runs (4 atoms, 588 k-points, spin-polarised, 5 steps): 11 to 18 s each on 4 vCPUs (AMD EPYC).", "r²SCAN relaxation, 4 runs (5 steps): from 12 s (4 atoms, 3,168 k-points) to 19 s (4 atoms, 3,168 k-points, spin-polarised) on 16 vCPUs (AMD EPYC), summing to 67 s.", "r²SCAN single point with band energies (4 atoms, 686 k-points, bands at 307 k-points): 11 s on 4 vCPUs (AMD EPYC).", "r²SCAN single point with density of states (4 atoms, 2,662 k-points): 17 s on 4 vCPUs (AMD EPYC).", "r²SCAN+SOC single point with density of states (4 atoms, 2,662 k-points): 15 s on 16 vCPUs (AMD EPYC).", "Together these used 48 vCPU-minutes."]}}